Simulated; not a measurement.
{"formula": "BiCoF5", "space_group": "C2/c", "property": "band gap and magnetic moments under pressure", "method": {"name": "r²SCAN+U (U = 2.3 eV on Co), from cells of slightly less and more volume with the shape and atoms relaxed, at 0 K", "program": "dft", "known_error": "In our tests of r²SCAN on nine mostly stiff crystals without moments, the gap's dE/d ln V was on average 1.0 eV from the measured one and its dE/dP 7 meV per GPa, though a soft crystal's error per GPa can be many times that, and those tests say nothing of a magnet's slopes."}, "notes": ["The slopes leave out spin–orbit coupling, which can change them.", "The remaining notes are on the crystal's structure and ground state.", "In our tests on five chlorides and bromides, the gap in r²SCAN with a U was up to 1.5 eV too narrow. We have tested no fluoride, whose gap may be several eV too narrow.", "With spin–orbit coupling a gap in r²SCAN+U is usually too narrow, so it needn't be nearer the real one than the gap without.", "r²SCAN+U can choose the wrong magnetic order, or give one to a crystal that really has none."], "caution": "Some of these results are doubtful; see the notes after them.", "structure": {"cell": {"a": 9.206, "b": 6.757, "c": 7.74, "beta": 114.67}, "sites": [["Bi", "4e", 0, 0.4462, 0.25], ["Co", "4a", 0, 0, 0], ["F", "4e", 0, 0.0985, 0.25], ["F", "8f", 0.0083, 0.307, 0.9645], ["F", "8f", 0.2361, 0.0186, 0.6228]], "relaxed_in": "r²SCAN+U (U = 2.3 eV on Co)", "starting_structure": "a calculated one from the Alexandria database"}, "values": {"gap_slope_with_pressure_meV_per_GPa": -12.3, "gap_slope_with_log_volume_eV": 1.09, "least_direct_gap_slope_with_log_volume_eV": 1.67, "log_moment_slope_with_log_volume": 0.03, "hydrostatic_bulk_modulus_GPa": 88.6}, "ground_state": {"method": "r²SCAN+U", "program": "dft", "energy_above_hull_meV_per_atom": 65, "band_gap_eV": 3.91, "band_gap_with_spin_orbit_eV": 3.29, "magnetic_order": "antiferromagnetic"}, "notes_on_the_results": {"notes": ["With 2% less and more volume (steps of 0.02 in ln V), and the shape and atoms relaxed, in the same magnetic order, the pressure changes by +1.82 and −1.72 GPa, which is a bulk modulus of 88.6 GPa. Each 1% of volume changes a by 0.28%, b by 0.34% and c by 0.37%, and the angles too.", "The r²SCAN+U gap changes by −25 meV when squeezed and by +19 meV when stretched, so dE/d ln V is 1.09 eV and dE/dP is −12.3 meV per GPa.", "The least direct gap changes by −37 meV when squeezed and by +30 meV when stretched, so its dE/d ln V is 1.67 eV and its dE/dP is −18.9 meV per GPa.", "The integral of the spin density's size, which is 0.43 μB per atom, changes by −0.07% when squeezed and by +0.06% when stretched, so d ln m/d ln V is 0.03.", "Its elastic constants didn't settle whether the structure is mechanically stable, and these results are for it with its symmetry kept."]}, "run_times": {"this_property": ["r²SCAN+U relaxation in a fixed cell, 9 runs (14 atoms, 192 k-points, spin-polarised): from 62 s (3 steps) to 2.0 min (7 steps) on 16 vCPUs (AMD EPYC), summing to 14 min.", "r²SCAN+U single point with band energies, 3 runs (14 atoms, 192 k-points, spin-polarised): from 41 s (bands at 96 k-points) to 53 s (bands at 94 k-points) on 16 vCPUs (AMD EPYC), summing to 2.4 min.", "Together these used 4.3 vCPU-hours."]}}